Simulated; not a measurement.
{"formula": "Ba2B2O5", "space_group": "P2_1/c", "property": "refractive index and optical absorption", "method": {"name": "r²SCAN by independent particles, moved to HSE06's gap, without excitons, local fields, phonons or spin–orbit coupling", "program": "dft", "known_error": "In our tests on 54 crystals with direct gaps over 1.2 eV, it missed the refractive index measured below the gap by 3% on average, while Abbe numbers were about a quarter too high, and absorption near the edge was often only half the measured."}, "notes": ["The remaining notes are on the crystal's structure and ground state.", "The gap in r²SCAN is typically 20 to 30% too narrow, by our tests."], "structure": {"cell": {"a": 8.467, "b": 5.517, "c": 12.229, "beta": 92.04}, "sites": [["Ba", "4e", 0.1164, 0.0337, 0.3661], ["Ba", "4e", 0.3793, 0.5761, 0.1531], ["B", "4e", 0.1604, 0.0334, 0.079], ["B", "4e", 0.3354, 0.5598, 0.4048], ["O", "4e", 0.1056, 0.6103, 0.6598], ["O", "4e", 0.1483, 0.2222, 0.5731], ["O", "4e", 0.2433, 0.6033, 0.4982], ["O", "4e", 0.3555, 0.1615, 0.8603], ["O", "4e", 0.3904, 0.7329, 0.8586]], "relaxed_in": "r²SCAN", "starting_structure": "a calculated one from the Materials Project"}, "values": {"refractive_index_at_long_wavelengths": 1.67, "electronic_permittivity": 2.8, "refractive_index_at_589_nm": 1.69, "refractive_index_at_589_nm_by_polarisation": {"at 33° from a": 1.65, "at 31° from c": 1.7, "along b": 1.71}, "birefringence_at_long_wavelengths": 0.057, "birefringence_at_589_nm": 0.06, "abbe_number": 58, "onset_of_direct_absorption_at_1_per_μm_eV": 6.42, "onset_above_band_gap_eV": 0.68, "onset_of_direct_absorption_at_10_per_μm_eV": 7.13, "direct_absorption_at_589_nm_per_μm": 0, "efficiency_of_an_ideal_solar_cell_0.5_μm_thick_by_direct_absorption_percent": 0.0}, "ground_state": {"method": "r²SCAN", "program": "dft", "energy_above_hull_meV_per_atom": 4, "magnetic_order": "none"}, "notes_on_the_results": {"notes": ["Every transition is moved up by 1.12 eV, which makes the least direct gap 5.78 eV, as in HSE06. The band gap in HSE06 is 5.74 eV, and without phonons nothing is absorbed between the two.", "The transition across r²SCAN's least direct gap, at Γ, is weak: its Kane energy 2|p|²/m is 0.17 eV, as a mean over polarisations. That is summed over the 2 transitions within about 0.03 eV of the lowest. The first transition at that point whose mean Kane energy is 1 eV or more lies 0.67 eV higher.", "Direct absorption that is under 1 per μm, but can still matter in a thick piece, begins at the least direct gap of 5.78 eV.", "Some polarisation reaches 1 per μm at 6.19 eV, and at 6.71 eV all of them do, a spread of 0.52 eV. The first polarisation lies along b and the last at 31° from a, 90° apart.", "Up to 13 eV, the mean ε₂, smoothed, has peaks of 3.2 at 9.8 eV and 3.3 at 11.4 eV.", "The onsets share the error of HSE06's gap. In our tests on crystals other than halides to which it gave 4 to 6 eV, HSE06 missed 14 measured band gaps by 0.4 eV on average, nearly always too narrow, and 28 edges of absorption by as much, either way."]}, "run_times": {"this_property": ["HSE06 single point with band energies (36 atoms, 12 k-points, bands at 7 k-points): 43 s on 16 vCPUs (AMD EPYC).", "r²SCAN single point with independent-particle optics, 2 runs (36 atoms, 36 k-points): 18 s (1 k-point for the optics, 112 empty bands) and 9.5 min (157 empty bands) on 16 vCPUs (AMD EPYC).", "Together these used 2.8 vCPU-hours."]}}